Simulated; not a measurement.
{"material": "amorphous In₄₇Zn₃₀Al₁₂Sn₁₁ oxide", "family": "amorphous oxide semiconductors", "design": {"base": "In", "second": "Al", "second_percent": 12, "third": "Sn", "third_percent": 11, "fourth": "Zn", "fourth_percent": 30}, "nominal_atomic_percent": {"Al": 4.99, "In": 19.54, "O": 58.42, "Sn": 4.57, "Zn": 12.47}, "method": "One cell of this glass, which learned potentials quenched from the melt and DFT then relaxed. One cell's values scatter about the glass's. Springs kept the hot anions from pairing. So fast a quench leaves more disorder than a real glass has, and the composition may really crystallise or unmix. VASP then calculated the cells in r²SCAN+rVV10 at one k-point, without spin. A cell counts as relaxed if no force is over 0.15 eV/Å. A learned potential proposes how the ions follow a strain or a field, and directions in which it slides are pinned. That can leave one cell's modulus a fifth too high. The moduli are Voigt's averages, an upper bound. Neighbours are counted within 1.32 times the cation's usual distance to its three nearest anions, and their means are over the cations. The mean bond length averages each kind of bond's median. The formation energy is from the elements' crystals and molecules, whose runs had their own cutoff and k-meshes, with no correction. The electrons' responses are plain r²SCAN's. ε∞ is from our DFT code, by perturbation theory on a 3×3×3 mesh, with the cells as VASP had relaxed them. The ions' part of κ is VASP's, with Born charges from a finite field at one k-point. The spectrum is VASP's, of independent electrons on a 3×3×3 mesh, with the empty bands raised by HSE06's shift. Tauc's line is fitted where α is 30,000 to 200,000 per cm, and no gap is given where it ends well below the cells' lowest transitions. The index is at 633 nm, from our DFT code's ε∞, with that spectrum's dispersion.", "check_against_measurements": {"summary": "Against measurements on dense films and bulk glasses of oxides and oxynitrides, this method's mean error, and its root-mean-square error in a change, were: density 1% low and 5% (45 cases); Young's modulus 18% low and 21% (29 cases); index 1% high and 3% (34 cases); dielectric constant κ 3% low and 37% (76 cases); Tauc gap 13% low and 23% (31 cases, and 1 with no value). Over amorphous materials of all sorts, they were 1% high and 2% for 50 bond lengths, and 1% high and 13% for 53 coordination numbers. No formation energy or thermal conductivity was compared. Those cases had ε∞ from VASP's finite field at one k-point, so the index and κ with our DFT code's ε∞ haven't been compared with measurements.", "properties": {"density": {"bar": "met", "least_change_taken_as_resolved": "12%"}, "Young's modulus": {"bar": "missed, with an error in a change of 21% (23% among films), against a bar of 11% and 64% for predicting no change", "least_change_taken_as_resolved": "26%"}, "refractive index": {"bar": "missed, with an error in a change of 4.1% among films, against a bar of 3.5% and 19% for predicting no change", "least_change_taken_as_resolved": "7%"}, "dielectric constant κ": {"bar": "missed, with an error in a change of 37% (45% among films), against a bar of 15% and 90% for predicting no change", "least_change_taken_as_resolved": "57%"}, "mean bond length": {"bar": "missed, with an error in a change of 2.7% among films, against a bar of 2% and 22% for predicting no change", "least_change_taken_as_resolved": "4%"}, "mean coordination number": {"bar": "missed, with an error in a change of 13% (15% among films), against a bar of 10% and 69% for predicting no change", "least_change_taken_as_resolved": "17%"}}}, "atoms_in_the_cell": {"Al": 5, "In": 19, "O": 58, "Sn": 5, "Zn": 12}, "density_g_per_cm3": 6.099, "youngs_modulus_gpa": 118.825, "mean_coordination": 5.22, "mean_bond_length_angstrom": 2.066, "formation_energy_ev_per_atom": -1.903, "static_dielectric_constant": 13.888, "refractive_index": 2.087, "bulk_modulus_gpa": 121.098, "shear_modulus_gpa": 44.455, "electronic_dielectric_constant": 4.139, "hse06_gap_between_levels_at_gamma_ev": 2.419, "failures": [], "structure_from_the_learned_potential": {"cubic_cell_side_angstrom": 10.824, "positions_angstrom": {"Al": [[5.095, 8.31, 3.652], [9.951, 10.319, 0.129], [6.714, 0.591, 6.297], [6.694, 3.576, 1.22], [1.95, 0.405, 0.91]], "In": [[0.946, 5.359, 9.518], [3.934, 9.65, 6.535], [4.125, 5.621, 5.957], [2.238, 6.268, 3.317], [3.609, 0.769, 9.186], [9.404, 5.803, 1.149], [6.667, 6.037, 3.613], [6.614, 10.145, 9.199], [7.069, 8.796, 1.452], [9.109, 1.443, 8.548], [0.854, 7.27, 6.29], [3.584, 7.388, 8.655], [9.173, 5.232, 6.723], [6.681, 3.46, 6.986], [8.725, 3.227, 3.975], [1.008, 9.847, 8.384], [3.146, 3.302, 1.315], [6.909, 7.59, 6.454], [10.356, 0.017, 3.153]], "O": [[4.798, 6.416, 10.062], [2.058, 5.781, 5.362], [4.892, 7.528, 6.949], [6.272, 1.899, 2.132], [2.775, 7.596, 1.859], [2.264, 8.432, 7.34], [7.266, 2.02, 5.286], [8.04, 2.646, 0.36], [8.673, 3.489, 8.003], [6.937, 4.098, 3.009], [3.784, 8.993, 4.608], [7.049, 1.251, 7.954], [1.067, 8.161, 4.262], [7.376, 9.772, 6.673], [5.774, 9.856, 2.898], [9.82, 4.175, 2.375], [4.283, 2.533, 8.389], [6.636, 7.924, 4.503], [2.242, 4.239, 2.901], [1.929, 10.714, 10.019], [6.234, 4.599, 8.685], [4.971, 3.647, 5.698], [9.841, 6.423, 10.021], [10.006, 3.702, 5.479], [5.064, 3.881, 0.527], [1.955, 7.143, 9.928], [7.337, 8.126, 10.171], [9.262, 1.65, 2.648], [9.384, 9.507, 4.359], [10.133, 1.198, 10.425], [9.8, 6.734, 5.334], [1.22, 0.528, 4.253], [3.389, 5.346, 7.902], [10.737, 8.956, 10.138], [3.009, 10.358, 2.04], [2.468, 0.291, 7.314], [8.73, 10.074, 1.407], [8.707, 10.188, 9.34], [10.391, 0.456, 7.193], [10.385, 4.054, 10.474], [10.318, 8.56, 7.465], [6.131, 10.594, 0.366], [0.341, 5.454, 7.494], [8.35, 7.13, 2.526], [2.088, 2.691, 5.747], [4.501, 6.366, 4.05], [8.095, 6.818, 7.943], [2.55, 4.192, 10.309], [4.991, 0.603, 6.061], [0.162, 6.934, 2.047], [3.623, 1.373, 0.419], [7.244, 5.315, 5.753], [7.492, 5.141, 0.414], [5.667, 7.386, 2.083], [3.951, 2.015, 3.141], [4.643, 9.775, 8.644], [0.478, 10.23, 1.403], [1.267, 1.987, 1.551]], "Sn": [[9.185, 8.07, 9.142], [9.969, 7.705, 3.635], [10.228, 2.672, 1.063], [4.787, 0.495, 1.93], [4.36, 4.323, 9.405]], "Zn": [[6.737, 6.274, 9.76], [1.061, 1.095, 6.132], [4.208, 6.962, 0.906], [2.126, 2.379, 3.773], [5.611, 2.681, 4.008], [9.321, 9.808, 6.291], [8.419, 4.101, 9.803], [7.68, 0.91, 1.254], [2.264, 9.653, 3.665], [3.827, 2.186, 6.473], [1.208, 8.039, 0.69], [1.006, 4.231, 5.969]]}}, "structure_relaxed_by_dft": {"cubic_cell_side_angstrom": 10.797, "positions_angstrom": {"Al": [[5.061, 8.272, 3.632], [9.929, 10.282, 0.117], [6.701, 0.583, 6.281], [6.684, 3.565, 1.213], [1.95, 0.403, 0.9]], "In": [[0.957, 5.349, 9.497], [3.924, 9.62, 6.518], [4.111, 5.603, 5.936], [2.207, 6.256, 3.304], [3.622, 0.768, 9.164], [9.394, 5.796, 1.149], [6.646, 6.018, 3.582], [6.603, 10.105, 9.158], [7.042, 8.773, 1.445], [9.081, 1.45, 8.552], [0.846, 7.262, 6.276], [3.58, 7.387, 8.641], [9.148, 5.205, 6.703], [6.648, 3.438, 6.98], [8.693, 3.209, 3.969], [0.998, 9.844, 8.355], [3.141, 3.296, 1.316], [6.895, 7.552, 6.425], [10.332, 0.009, 3.141]], "O": [[4.786, 6.397, 10.037], [2.049, 5.787, 5.343], [4.88, 7.501, 6.926], [6.266, 1.895, 2.124], [2.78, 7.622, 1.902], [2.254, 8.42, 7.335], [7.253, 2.005, 5.273], [8.026, 2.628, 0.343], [8.655, 3.473, 7.974], [6.921, 4.08, 2.998], [3.761, 8.951, 4.603], [7.027, 1.245, 7.939], [1.031, 8.178, 4.272], [7.349, 9.735, 6.685], [5.747, 9.825, 2.889], [9.782, 4.165, 2.376], [4.304, 2.53, 8.366], [6.615, 7.904, 4.48], [2.207, 4.236, 2.882], [1.951, 10.663, 9.995], [6.232, 4.589, 8.671], [4.949, 3.632, 5.689], [9.825, 6.402, 9.99], [9.99, 3.68, 5.459], [5.054, 3.876, 0.529], [1.985, 7.114, 9.954], [7.323, 8.11, 10.137], [9.237, 1.638, 2.636], [9.317, 9.501, 4.347], [10.138, 1.185, 10.403], [9.754, 6.713, 5.316], [1.21, 0.53, 4.243], [3.371, 5.337, 7.886], [10.718, 8.928, 10.097], [3.011, 10.338, 2.029], [2.476, 0.315, 7.295], [8.721, 10.027, 1.405], [8.695, 10.169, 9.328], [10.363, 0.466, 7.19], [10.368, 4.034, 10.435], [10.288, 8.544, 7.435], [6.112, 10.567, 0.353], [0.338, 5.451, 7.477], [8.326, 7.123, 2.504], [2.078, 2.692, 5.733], [4.488, 6.343, 4.026], [8.082, 6.791, 7.915], [2.536, 4.154, 10.275], [4.982, 0.587, 6.037], [0.177, 6.913, 2.06], [3.614, 1.378, 0.413], [7.219, 5.278, 5.728], [7.484, 5.126, 0.422], [5.648, 7.359, 2.06], [3.936, 2.02, 3.129], [4.627, 9.73, 8.628], [0.491, 10.176, 1.395], [1.262, 1.972, 1.556]], "Sn": [[9.166, 8.044, 9.108], [9.922, 7.702, 3.631], [10.205, 2.668, 1.061], [4.782, 0.5, 1.919], [4.351, 4.316, 9.382]], "Zn": [[6.719, 6.261, 9.744], [1.045, 1.105, 6.116], [4.167, 6.934, 0.905], [2.102, 2.373, 3.761], [5.588, 2.683, 4.002], [9.295, 9.797, 6.272], [8.392, 4.109, 9.763], [7.674, 0.898, 1.256], [2.257, 9.626, 3.645], [3.804, 2.162, 6.453], [1.224, 8.065, 0.712], [1.01, 4.234, 5.951]]}}, "run_times": ["r²SCAN response to a field in our DFT code, 4 runs (96 to 99 atoms): 25 to 28 s each on one H100."]}